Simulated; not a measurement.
{"material": "amorphous La₂Si₂O₇", "defect": "Cu in place of Si", "method": "These results are calculated by density functional theory, in the hybrid HSE06 unless a key names another functional. The film is modelled by 6 periodic cells, with no surface, which were chosen from 8 for a low energy, a wide gap and few dangling bonds. First the learned potential PET-MAD-S 1.6 quenched them from the melt at about 70 K/ps, with springs to keep hot anions from pairing. r²SCAN then aged each by keeping whichever of over 100 local disturbances lowered it, and r²SCAN+rVV10 relaxed it to zero stress. Plain r²SCAN then relaxed its atoms once more. Each site is a random Si atom of a cell. The film only relaxes about the defect, and isn't melted or annealed with it, so an impurity that was there during growth may be bonded otherwise. Our plane-wave PAW DFT code relaxed each charge at fixed volume and spin, first in r²SCAN (500 eV) from distorted starts and from the neighbouring charges' structures, and then in HSE06 (450 eV) from the best of those, at Γ. Spin–orbit coupling and zero-point motion are left out. Charged cells have Kumagai and Oba's correction, and vertical levels that of Gake et al., both in our own code, with the film's dielectric constants from perturbation theory in r²SCAN, at Γ in one to three of its cells.", "known_error": "In our tests, mostly on vacancies, H and main-group guests in oxides and nitrides, a site's thermodynamic level in HSE06 moved by 0.05 eV in VASP at the same structures (root mean square), by 0.2 in a cell four times as large, and by 0.2 with 60% more starts, which moved a mean of six sites by 0.1. Most hardly moved, and a few by 1 eV or more. Those starts moved HSE06's vertical levels by 0.4 eV, and formation energies in both HSE06 and r²SCAN by 0.2, apart from two sites in Si₃N₄. Where we compared them, HSE06's gaps of such cells lay from about 1.5 eV under measured ones (SiO₂ and AlN) to about 1 over (Nb₂O₅), so whether a level near an edge is in a real film's gap isn't settled.", "check_against_measurements": "In HSE06, eleven vertical levels in amorphous oxides were 0.9 eV from measured absorption, photoemission and detrapping energies (root mean square), which misses our bar of 0.6, though an absorption also has the attraction that these leave out. The error in a change was 1.2 eV, against 2.1 for predicting none. HSE06's thermodynamic levels in two silicate glasses failed against redox potentials in melts: under 80% of pairs were in order, and changes were worse than predicting none. A melt compensates each charge and these cells don't, and the errors follow the defect's charge, by about 1 eV for each unit.", "definitions": "A level is the Fermi level at which two relaxed charges are equal in energy, whatever barrier lies between them. A vertical level keeps the atoms of its first charge, and has no attraction between electron and hole. Each method's edges are its own highest filled and lowest empty levels of the same cell with nothing added. They can be tail states, and they and the film's own traps can lie on the miscoordinated atoms that a fast quench leaves. U is the level at which a charge gains an electron less that at which it loses one. It is given only at sites where every carrier is on or beside the defect, and the spin on the Cu changes in both steps with no bond between anions made or broken, so its mean needn't be the difference of the mean levels. A carrier counts as spread if under about half of it lies in a sphere of 15 atoms' volume. So small a cell can't hold a shallow, hydrogen-like state. A state with no unpaired electron is spin-restricted. Each method has its own state of each charge, which is the lowest that it found, except that one with a spread carrier has to be 0.7 eV lower to count, and one with a carrier trapped elsewhere 0.5 eV. Charges that weren't tried can be lower, as the film itself can trap further carriers. A bond is any contact within 0.45 Å of the covalent radii's sum that no third atom bridges at over 80°. Formation energies have the Fermi level at the method's own valence edge, and exchange atoms with fcc Cu and Si. They leave out what the glass itself gained, where undoing the defect shows a gain. If the Cu held all the change, its formal valence would be the charge plus 4. An atom's spin or share is that in its Voronoi cell.", "charges_tried": ["0", "−1", "−2", "−3"], "site": "2 of 6", "place_angstrom": [5.1, 1.28, 10.8], "bonds_of_the_Si_that_was_there_in_r2scan": "O at 1.58, O at 1.62, O at 1.65, O at 1.65 Å", "the_host_cells_atoms_by_number_of_bonds_in_r2scan": {"La": {"6": 3, "7": 6, "8": 11}, "O": {"2": 3, "3": 46, "4": 21}, "Si": {"4": 20}}, "structure_before_relaxing_made_from_the_r2scan_host": {"lattice_angstrom": [[11.827, -0.189, -0.436], [-0.199, 11.083, 0.387], [-0.418, 0.364, 11.994]], "positions_angstrom": {"La1": [1.03, 6.84, 3.81], "La2": [10.43, 5.67, 6.01], "La3": [8.43, 5.66, 9.57], "La4": [3.99, 1.27, 1.88], "La5": [2.91, 9.39, 6.31], "La6": [5.82, 4.3, 0.14], "La7": [7.05, 10.59, 5.03], "La8": [8.84, 6.11, 2.24], "La9": [1.8, 6.75, 9.69], "La10": [2.69, 10.22, 9.88], "La11": [7.77, 9.98, 1.3], "La12": [11.55, 1.12, 1.29], "La13": [2.99, 3.25, 8.86], "La14": [9.23, 2.0, 6.92], "La15": [5.1, 6.84, 8.0], "La16": [2.03, 3.06, 4.61], "La17": [10.99, 10.38, 5.57], "La18": [5.8, 3.87, 4.61], "La19": [10.89, 8.59, 11.68], "La20": [8.29, 9.49, 8.28], "O21": [2.77, 7.09, 5.68], "O22": [8.95, 10.99, 6.29], "O23": [1.11, 5.15, 5.8], "O24": [4.07, 0.0, 7.26], "O25": [2.17, 2.31, 6.85], "O26": [2.13, 4.99, 2.81], "O27": [11.23, 2.18, 9.66], "O28": [1.05, 8.43, 1.99], "O29": [6.11, 4.75, 8.75], "O30": [0.45, 8.97, 9.79], "O31": [10.27, 4.05, 8.0], "O32": [6.45, 2.63, 1.75], "O33": [5.21, 0.39, 9.42], "O34": [1.73, 1.18, 9.04], "O35": [5.89, 10.26, 2.7], "O36": [4.79, 6.58, 1.01], "O37": [1.58, 9.41, 4.34], "O38": [9.56, 0.3, 8.83], "O39": [3.09, 4.09, 12.76], "O40": [-0.1, 6.92, 8.24], "O41": [9.83, 8.36, 1.66], "O42": [7.16, 8.4, 6.33], "O43": [2.78, 8.4, 11.36], "O44": [4.95, 7.71, 3.37], "O45": [5.21, 2.36, 7.78], "O46": [7.23, 3.42, 6.64], "O47": [10.95, 10.37, 3.06], "O48": [11.35, 2.41, 3.29], "O49": [6.78, 0.2, 7.2], "O50": [1.0, 4.36, 9.55], "O51": [6.89, 7.72, 9.32], "O52": [4.47, 0.16, -0.29], "O53": [9.88, 7.75, 9.54], "O54": [4.22, 6.35, 10.51], "O55": [8.41, 6.4, 4.69], "O56": [9.17, 1.73, 11.07], "O57": [7.08, 7.73, 1.85], "O58": [10.85, 7.92, 4.13], "O59": [8.65, 9.45, 3.68], "O60": [6.31, 5.38, 2.65], "O61": [6.08, 6.04, 5.99], "O62": [8.91, 3.49, 2.67], "O63": [4.16, 2.32, 3.9], "O64": [11.52, 1.29, 6.61], "O65": [6.67, 1.3, 11.32], "O66": [3.29, 8.36, 8.47], "O67": [7.57, 3.89, 11.29], "O68": [4.69, 9.82, 4.89], "O69": [1.9, 2.44, 2.27], "O70": [10.53, 5.81, 0.51], "O71": [3.0, 5.49, 7.84], "O72": [7.98, 9.22, 11.2], "O73": [10.54, 4.64, 10.42], "O74": [7.57, 2.56, 9.08], "O75": [4.69, 2.82, 10.55], "O76": [8.45, 6.34, 7.27], "O77": [5.42, 8.64, 11.3], "O78": [10.81, 5.09, 3.42], "O79": [3.41, 9.66, 2.52], "O80": [0.43, 6.75, 11.61], "O81": [10.78, 11.03, 11.55], "O82": [7.37, 1.86, 4.06], "O83": [1.22, 10.73, 7.26], "O84": [10.42, 8.93, 7.3], "O85": [7.2, 6.57, 11.58], "O86": [9.87, 3.5, 5.2], "O87": [1.48, 11.13, 2.13], "O88": [0.69, 4.02, 0.8], "O89": [3.65, 4.54, 5.53], "O90": [8.69, 1.0, 1.83], "Si91": [10.1, 8.98, 3.14], "Si92": [1.76, 9.68, 2.75], "Si93": [4.15, 7.63, 11.54], "Si94": [7.51, 6.82, 5.98], "Si95": [6.5, 3.36, 8.05], "Si96": [2.63, 5.58, 6.24], "Si97": [6.91, 8.04, 10.94], "Si98": [-0.56, 5.61, 12.13], "Si99": [1.21, 1.16, 7.49], "Si100": [10.27, 0.93, 10.11], "Si101": [11.28, 3.74, 9.22], "Si102": [10.29, 3.56, 3.65], "Si103": [7.83, 2.18, 2.52], "Si104": [4.75, 9.32, 3.36], "Si105": [7.74, 2.42, 10.74], "Si106": [2.14, 3.92, 1.61], "Si107": [5.8, 6.87, 2.28], "Si108": [11.1, 8.06, 8.48], "Si109": [5.38, 0.68, 7.8], "Cu110": [5.1, 1.28, 10.8]}}, "gap_in_hse06_ev": 5.89, "gap_in_r2scan_ev": 4.62, "levels": [{"charges": "0/−1", "above_valence_edge_in_hse06_ev": 1.94, "below_conduction_edge_in_hse06_ev": 3.95, "above_valence_edge_in_r2scan_ev": 0.51}, {"charges": "−1/−2", "above_valence_edge_in_hse06_ev": 2.34, "below_conduction_edge_in_hse06_ev": 3.56, "above_valence_edge_in_r2scan_ev": 1.88}, {"charges": "−2/−3", "above_valence_edge_in_hse06_ev": 3.83, "below_conduction_edge_in_hse06_ev": 2.06, "above_valence_edge_in_r2scan_ev": 2.94}], "vertical_levels": [{"from_charge": "0", "to_charge": "−1", "above_valence_edge_in_hse06_ev": 5.07, "below_conduction_edge_in_hse06_ev": 0.82}, {"from_charge": "−1", "to_charge": "0", "above_valence_edge_in_hse06_ev": 0.03, "below_conduction_edge_in_hse06_ev": 5.86}, {"from_charge": "−1", "to_charge": "−2", "above_valence_edge_in_hse06_ev": 3.94, "below_conduction_edge_in_hse06_ev": 1.95}, {"from_charge": "−2", "to_charge": "−1", "above_valence_edge_in_hse06_ev": 0.78, "below_conduction_edge_in_hse06_ev": 5.11}, {"from_charge": "−2", "to_charge": "−3", "above_valence_edge_in_hse06_ev": 5.58, "below_conduction_edge_in_hse06_ev": 0.31}, {"from_charge": "−3", "to_charge": "−2", "above_valence_edge_in_hse06_ev": 2.08, "below_conduction_edge_in_hse06_ev": 3.81}], "u_by_charge_in_hse06_ev": {"−2": 1.49}, "states_in_hse06": [{"charge": "0", "unpaired_electrons": 1, "carriers": "on or beside the defect", "lowest_of_the_charges_tried_at_fermi_levels": "below 1.94 eV", "formation_energy_in_r2scan_ev": 8.74, "bonds_of_the_added_Cu": "O at 1.86, O at 1.86, O at 1.87, O at 2.04 Å", "new_bonds_between_anions": ["O52–O75 at 1.45 Å"], "atoms_with_most_spin": [{"atom": "Cu110", "spin": 0.66}, {"atom": "O52", "spin": 0.12, "from_the_added_atom_angstrom": 2.0, "bonds": "O at 1.45, Cu at 2.04, La at 2.58 Å"}, {"atom": "O75", "spin": 0.11, "from_the_added_atom_angstrom": 1.9, "bonds": "O at 1.45, Cu at 1.86, La at 2.51, La at 2.53 Å"}], "other_minima": [{"uncorrected_energy_over_this_in_hse06_ev": 0.72, "unpaired_electrons": 1}, {"uncorrected_energy_over_this_in_hse06_ev": 1.41, "unpaired_electrons": 3}, {"uncorrected_energy_over_this_in_hse06_ev": 1.83, "unpaired_electrons": 3}], "unpaired_electrons_tried_in_either_method": [1, 3], "starts": {"HSE06": 7, "r²SCAN": 16}, "largest_force_ev_per_angstrom": 0.015, "relaxed_positions_of_atoms_that_moved_over_0.15_angstrom": {"La3": [8.43, 5.34, 9.54], "La4": [3.99, 1.44, 1.86], "La6": [5.8, 4.36, 0.31], "La7": [7.06, 10.45, 5.15], "La10": [2.58, 10.17, 9.65], "La11": [7.86, 9.78, 1.27], "La12": [11.71, 1.13, 1.24], "La18": [5.63, 3.93, 4.59], "O22": [8.89, 10.97, 6.47], "O28": [1.14, 8.46, 1.83], "O29": [5.51, 4.47, 8.63], "O31": [10.48, 4.0, 7.93], "O32": [6.34, 2.76, 2.1], "O33": [5.19, -0.39, 9.45], "O35": [6.03, 10.27, 2.63], "O37": [1.81, 9.35, 4.12], "O38": [9.41, 0.43, 8.97], "O39": [3.08, 4.24, 12.86], "O42": [7.25, 8.3, 6.44], "O43": [2.91, 8.51, 11.28], "O45": [5.38, 1.95, 8.43], "O46": [6.68, 3.07, 6.47], "O49": [6.73, -0.11, 7.24], "O50": [1.13, 4.31, 9.62], "O51": [6.95, 7.5, 9.37], "O52": [3.92, 1.47, -1.02], "O56": [9.47, 1.92, 11.32], "O58": [10.96, 8.05, 4.22], "O59": [8.76, 9.57, 3.71], "O65": [7.11, 0.85, 11.29], "O66": [3.26, 8.31, 8.33], "O67": [7.38, 3.61, 11.57], "O68": [4.66, 10.0, 4.74], "O72": [8.15, 8.92, 11.26], "O74": [7.82, 3.19, 8.75], "O75": [4.64, 2.42, 11.65], "O76": [8.42, 6.08, 7.28], "O77": [5.6, 8.53, 11.41], "O79": [3.57, 9.73, 2.24], "O82": [7.66, 1.57, 4.03], "O85": [7.21, 6.35, 11.66], "O87": [1.61, 11.16, 2.01], "O90": [8.54, 1.37, 1.44], "Si92": [1.92, 9.68, 2.54], "Si95": [6.38, 3.23, 8.04], "Si97": [7.01, 7.82, 10.98], "Si104": [4.8, 9.43, 3.25], "Si105": [7.93, 2.14, 11.8], "Si109": [5.4, 0.32, 7.99], "Cu110": [5.34, 0.97, 10.71]}}, {"charge": "−1", "unpaired_electrons": 0, "carriers": "on or beside the defect", "lowest_of_the_charges_tried_at_fermi_levels": "above 1.94 eV and below 2.34 eV", "formation_energy_in_r2scan_ev": 9.25, "correction_included_in_hse06_ev": 0.09, "bonds_of_the_added_Cu": "O at 1.76, O at 1.76, O at 1.82, O at 1.84 Å", "other_minima": [{"uncorrected_energy_over_this_in_hse06_ev": 0.56, "unpaired_electrons": 2}, {"uncorrected_energy_over_this_in_hse06_ev": 1.25, "unpaired_electrons": 0}], "unpaired_electrons_tried_in_either_method": [0, 2], "starts": {"HSE06": 3, "r²SCAN": 17}, "largest_force_ev_per_angstrom": 0.009, "relaxed_positions_of_atoms_that_moved_over_0.15_angstrom": {"La4": [4.0, 1.5, 1.7], "La10": [2.55, 10.18, 9.74], "La13": [2.75, 2.86, 9.05], "La17": [10.82, 10.25, 5.55], "O22": [8.84, 10.91, 6.39], "O27": [11.32, 2.19, 9.79], "O32": [6.5, 2.8, 2.06], "O33": [5.28, -0.17, 9.5], "O34": [1.34, 0.98, 8.81], "O35": [5.95, 10.37, 2.59], "O37": [1.8, 9.31, 4.16], "O39": [3.02, 4.3, 12.79], "O44": [4.98, 7.86, 3.33], "O45": [5.19, 2.14, 8.26], "O46": [6.95, 3.22, 6.64], "O49": [6.68, 0.08, 7.2], "O52": [3.69, 0.71, -1.48], "O63": [4.15, 2.4, 3.78], "O64": [11.4, 1.23, 6.3], "O65": [6.79, 1.15, 11.18], "O66": [3.28, 8.27, 8.35], "O68": [4.65, 10.01, 4.73], "O75": [4.69, 2.63, 11.65], "O79": [3.5, 9.78, 2.25], "O82": [7.57, 1.78, 4.17], "O83": [1.17, 10.74, 6.9], "Si92": [1.86, 9.7, 2.58], "Si95": [6.43, 3.23, 8.14], "Si99": [1.07, 1.11, 7.23], "Si104": [4.76, 9.48, 3.22], "Si109": [5.34, 0.46, 7.99], "Cu110": [5.02, 1.16, 10.74]}}, {"charge": "−2", "unpaired_electrons": 1, "carriers": "on or beside the defect", "lowest_of_the_charges_tried_at_fermi_levels": "above 2.34 eV and below 3.83 eV", "formation_energy_in_r2scan_ev": 11.13, "correction_included_in_hse06_ev": 0.44, "bonds_of_the_added_Cu": "O at 1.88, O at 1.89, O at 1.91, O at 1.96 Å", "atoms_with_most_spin": [{"atom": "Cu110", "spin": 0.69}, {"atom": "O52", "spin": 0.11, "from_the_added_atom_angstrom": 1.9, "bonds": "Cu at 1.88, La at 2.40, La at 2.54, La at 2.68 Å"}], "other_minima": [{"uncorrected_energy_over_this_in_hse06_ev": 0.07, "unpaired_electrons": 1}], "unpaired_electrons_tried_in_either_method": [1], "starts": {"HSE06": 2, "r²SCAN": 19}, "largest_force_ev_per_angstrom": 0.017, "relaxed_positions_of_atoms_that_moved_over_0.15_angstrom": {"La4": [3.79, 1.37, 1.57], "La13": [2.85, 2.91, 9.31], "O25": [2.09, 2.48, 6.93], "O33": [5.27, -0.14, 9.47], "O34": [1.56, 0.91, 8.83], "O37": [1.76, 9.23, 4.22], "O45": [5.2, 2.16, 8.16], "O46": [7.02, 3.2, 6.63], "O49": [6.69, 0.06, 7.19], "O52": [3.63, 0.63, -0.85], "O56": [9.32, 1.84, 11.08], "O63": [4.11, 2.35, 3.74], "O65": [6.87, 1.22, 11.29], "O75": [4.65, 3.14, 10.74], "O79": [3.46, 9.75, 2.33], "O83": [1.23, 10.99, 6.69], "Si95": [6.45, 3.23, 8.12], "Si99": [1.17, 1.2, 7.29], "Si109": [5.35, 0.47, 7.97]}}, {"charge": "−3", "unpaired_electrons": 0, "carriers": "on or beside the defect", "lowest_of_the_charges_tried_at_fermi_levels": "above 3.83 eV", "formation_energy_in_r2scan_ev": 14.07, "correction_included_in_hse06_ev": 0.99, "bonds_of_the_added_Cu": "O at 1.85, O at 1.85, O at 2.22 Å", "unpaired_electrons_tried_in_either_method": [0, 2], "starts": {"HSE06": 1, "r²SCAN": 21}, "largest_force_ev_per_angstrom": 0.017, "relaxed_positions_of_atoms_that_moved_over_0.15_angstrom": {"La4": [3.75, 1.3, 1.66], "La5": [3.15, 9.56, 6.47], "La6": [5.8, 4.13, 0.02], "La7": [6.9, 10.57, 5.16], "La10": [2.45, 10.38, 10.22], "La11": [7.62, 10.03, 1.25], "La12": [11.4, 1.16, 1.34], "La13": [3.05, 3.14, 8.99], "O24": [4.97, 0.42, 5.89], "O25": [2.3, 2.22, 6.74], "O26": [1.98, 5.06, 2.83], "O27": [11.37, 2.25, 9.81], "O28": [1.01, 8.52, 2.16], "O29": [6.22, 4.68, 8.66], "O31": [10.41, 3.93, 7.97], "O33": [4.31, -0.13, 8.34], "O34": [1.56, 1.24, 8.96], "O36": [4.92, 6.37, 0.82], "O37": [1.49, 9.47, 4.57], "O38": [9.78, 0.34, 8.8], "O42": [7.24, 8.33, 6.44], "O44": [4.65, 7.63, 2.98], "O45": [5.27, 2.24, 7.94], "O46": [7.18, 3.23, 6.56], "O47": [10.82, 10.43, 3.15], "O49": [6.92, 0.14, 7.51], "O52": [3.65, 0.27, -0.46], "O54": [4.3, 6.35, 10.34], "O59": [8.48, 9.48, 3.63], "O63": [4.07, 2.45, 3.72], "O64": [11.58, 1.28, 6.39], "O65": [6.84, 1.06, 11.11], "O66": [3.32, 8.24, 8.35], "O68": [4.86, 9.23, 4.92], "O69": [1.75, 2.51, 2.24], "O74": [7.74, 2.57, 9.0], "O75": [4.5, 3.13, 10.59], "O79": [3.31, 9.84, 2.78], "O87": [1.33, 11.2, 2.37], "Si91": [9.96, 9.05, 3.17], "Si92": [1.66, 9.76, 2.98], "Si93": [4.24, 7.55, 11.43], "Si105": [7.78, 2.28, 10.67], "Si109": [5.38, 0.64, 7.42], "Cu110": [4.99, 1.03, 11.14]}}]}